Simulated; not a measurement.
{"formula": "TiRu7O16", "space_group": "Immm", "property": "phonon spectrum", "method": {"name": "harmonic phonons by finite displacements in r²SCAN", "program": "The DFT code for the forces and phonopy 4.13 for the dynamical matrices, with our own scripts for the force constants, their interpolation and the sums", "known_error": "In our tests on crystals that r²SCAN makes magnetic metals, the highest optical frequency at Γ, without any longitudinal shift, was typically 4% from the measured one and at worst 19% (12 crystals), but it gave a stable ferromagnet (hcp Co) a large imaginary mode in two programs. Those tests had phonopy's usual interpolation, and not this one, which hasn't been tested against measurement. It's least sure for the softest sound waves, which it can make too stiff or too soft, and so for the displacements, above all in layers, chains or molecules."}, "notes": ["The force constants are from frozen waves at 5 distinct wavevectors, on a superlattice that is at least 12 Å across. The softest waves were calculated again with more k-points.", "The electrons are smeared by 0.15 eV, which weakens any anomaly that comes from the Fermi surface.", "The sums over the modes are given whether or not the crystal survives to each temperature, and leave out anharmonicity, thermal expansion, the electrons' part and the spins' part.", "The forces are those of its calculated ferrimagnetic order at 0 K.", "The k-points can move a metal's low modes far: in our tests a denser mesh raised one by half in one metal, and made a large imaginary one real in another.", "The spectrum is that of this magnetic state, and weak moments that the real metal lacks could hide an instability.", "An instability that the Fermi surface causes between the calculated wavevectors could be missed, as could a weak one to a uniform strain.", "The Debye temperature is that of a Debye spectrum with the same mean frequency, and can lie far from the usual one, which rests on the sound waves.", "Wavevectors q are in the reciprocal axes of the conventional cell.", "The remaining notes are on the crystal's structure and ground state.", "Without a U, r²SCAN can turn an insulating oxide or halide with moments into a metal.", "r²SCAN can give a metal moments that are too large, or that the real one lacks, and can choose the wrong order."], "caution": "Some of these results are doubtful; see the notes after them.", "structure": {"cell": {"a": 6.401, "b": 6.406, "c": 12.325}, "sites": [["Ti", "2a", 0, 0, 0], ["Ru", "2c", 0.5, 0.5, 0], ["Ru", "4i", 0, 0, 0.2483], ["Ru", "4j", 0.5, 0, 0.126], ["Ru", "4j", 0.5, 0, 0.3744], ["O", "4e", 0.3061, 0, 0], ["O", "4f", 0.1958, 0.5, 0], ["O", "8l", 0, 0.1962, 0.374], ["O", "8l", 0, 0.1973, 0.1222], ["O", "8m", 0.3018, 0, 0.2499]], "relaxed_in": "r²SCAN", "starting_structure": "an ordered model of a disordered alloy, made by putting other elements into a structure from the Materials Project or the Crystallography Open Database and relaxing it with the learned potential PET-OMat"}, "values": {"has_imaginary_modes": null, "highest_frequency_cm-1": 729, "optical_frequencies_at_gamma_cm-1": [88, 128, 136, 140, 166, 166, 187, 211, 215, 216, 222, 225, 231, 235, 243, 243, 250, 251, 282, 290, 291, 301, 301, 307, 314, 317, 317, 318, 334, 340, 348, 360, 374, 391, 398, 402, 408, 413, 425, 456, 464, 469, 479, 490, 491, 492, 497, 500, 501, 505, 508, 532, 550, 555, 583, 603, 616, 617, 627, 628, 630, 642, 646, 652, 660, 666, 666, 686, 729], "frequencies_at_zone_boundary_cm-1": {"q = (1/2, 1/2, 0)": [23, 56, 114, 136, 137, 154, 162, 170, 178, 182, 193, 207, 208, 210, 211, 212, 224, 228, 244, 263, 277, 278, 279, 280, 287, 289, 296, 297, 303, 313, 315, 336, 343, 351, 374, 377, 388, 389, 392, 399, 430, 457, 463, 467, 473, 489, 494, 513, 515, 516, 527, 527, 529, 535, 541, 542, 548, 585, 587, 592, 616, 622, 628, 634, 648, 651, 658, 667, 674, 674, 676, 705], "q = (0, 1/2, 1/2)": [54, 83, 85, 118, 138, 168, 172, 176, 178, 180, 181, 208, 213, 218, 220, 222, 232, 237, 244, 249, 264, 271, 288, 289, 290, 301, 301, 317, 325, 326, 328, 329, 337, 340, 362, 368, 385, 397, 397, 400, 430, 444, 460, 471, 482, 484, 494, 494, 501, 511, 512, 519, 526, 526, 539, 545, 561, 587, 594, 599, 616, 625, 634, 643, 645, 649, 649, 651, 652, 665, 691, 715], "q = (1/2, 0, 1/2)": [65, 74, 83, 110, 124, 142, 153, 174, 177, 180, 205, 207, 213, 213, 220, 221, 226, 229, 237, 242, 258, 271, 274, 274, 281, 300, 301, 313, 319, 322, 325, 330, 331, 345, 361, 362, 386, 395, 400, 409, 416, 436, 461, 463, 477, 483, 490, 499, 500, 501, 509, 519, 522, 532, 533, 540, 554, 581, 592, 610, 611, 623, 627, 628, 633, 648, 662, 666, 668, 670, 688, 720], "q = (0, 0, 1)": [81, 91, 100, 116, 116, 124, 125, 139, 170, 193, 199, 207, 224, 229, 235, 240, 240, 247, 263, 266, 272, 275, 275, 280, 285, 292, 297, 298, 303, 304, 315, 317, 331, 333, 346, 353, 387, 393, 398, 406, 423, 436, 451, 462, 464, 483, 486, 495, 495, 509, 514, 516, 517, 531, 537, 540, 554, 579, 607, 616, 616, 625, 625, 626, 636, 645, 651, 657, 663, 672, 688, 719]}, "dispersion_cm-1": {"(ζ, 0, 0)": {"ζ = 0": [0, 0, 0, 88, 128, 136, 140, 166, 166, 187, 211, 215, 216, 222, 225, 231, 235, 243, 243, 250, 251, 282, 290, 291, 301, 301, 307, 314, 317, 317, 318, 334, 340, 348, 360, 374, 391, 398, 402, 408, 413, 425, 456, 464, 469, 479, 490, 491, 492, 497, 500, 501, 505, 508, 532, 550, 555, 583, 603, 616, 617, 627, 628, 630, 642, 646, 652, 660, 665, 666, 686, 729], "ζ = 1/2*": [59, 96, 97, 106, 110, 125, 156, 158, 176, 198, 202, 205, 209, 215, 216, 220, 232, 233, 236, 247, 268, 271, 273, 284, 288, 288, 296, 301, 312, 317, 329, 333, 338, 341, 360, 368, 391, 393, 395, 410, 414, 434, 459, 460, 479, 486, 490, 500, 500, 505, 515, 517, 522, 527, 532, 544, 552, 580, 594, 603, 615, 620, 627, 627, 637, 648, 658, 668, 668, 674, 683, 720], "ζ = 1": [81, 91, 100, 116, 116, 124, 125, 139, 170, 193, 199, 207, 224, 229, 235, 240, 240, 247, 263, 266, 272, 275, 275, 280, 285, 292, 297, 298, 303, 304, 315, 317, 331, 333, 346, 353, 387, 393, 398, 406, 423, 436, 451, 462, 464, 483, 486, 495, 495, 509, 514, 516, 517, 531, 537, 540, 554, 579, 607, 616, 616, 625, 625, 626, 636, 645, 651, 657, 663, 672, 688, 719]}, "(0, ζ, 0)": {"ζ = 0": [0, 0, 0, 88, 128, 136, 140, 166, 166, 187, 211, 215, 216, 222, 225, 231, 235, 243, 243, 250, 251, 282, 290, 291, 301, 301, 307, 314, 317, 317, 318, 334, 340, 348, 360, 374, 391, 398, 402, 408, 413, 425, 456, 464, 469, 479, 490, 491, 492, 497, 500, 501, 505, 508, 532, 550, 555, 583, 603, 616, 617, 627, 628, 630, 642, 646, 652, 660, 665, 666, 686, 729], "ζ = 1/2*": [53, 60, 103, 126, 132, 148, 152, 176, 176, 193, 197, 211, 212, 215, 221, 231, 236, 239, 245, 257, 262, 278, 286, 289, 291, 292, 298, 302, 318, 323, 328, 332, 343, 344, 364, 364, 388, 398, 398, 402, 429, 446, 454, 474, 482, 486, 494, 498, 499, 503, 510, 521, 529, 535, 539, 547, 552, 588, 592, 597, 619, 626, 633, 643, 644, 645, 650, 653, 655, 666, 687, 715], "ζ = 1": [81, 91, 100, 116, 116, 124, 125, 139, 170, 193, 199, 207, 224, 229, 235, 240, 240, 247, 263, 266, 272, 275, 275, 280, 285, 292, 297, 298, 303, 304, 315, 317, 331, 333, 346, 353, 387, 393, 398, 406, 423, 436, 451, 462, 464, 483, 486, 495, 495, 509, 514, 516, 517, 531, 537, 540, 554, 579, 607, 616, 616, 625, 625, 626, 636, 645, 651, 657, 663, 672, 688, 719]}, "(0, 0, ζ)": {"ζ = 0": [0, 0, 0, 88, 128, 136, 140, 166, 166, 187, 211, 215, 216, 222, 225, 231, 235, 243, 243, 250, 251, 282, 290, 291, 301, 301, 307, 314, 317, 317, 318, 334, 340, 348, 360, 374, 391, 398, 402, 408, 413, 425, 456, 464, 469, 479, 490, 491, 492, 497, 500, 501, 505, 508, 532, 550, 555, 583, 603, 616, 617, 627, 628, 630, 642, 646, 652, 660, 665, 666, 686, 729], "ζ = 1/2*": [57, 60, 87, 104, 110, 130, 164, 171, 174, 175, 180, 191, 198, 217, 228, 237, 254, 255, 261, 263, 269, 270, 281, 293, 294, 296, 302, 310, 311, 315, 319, 326, 327, 330, 357, 363, 371, 403, 404, 412, 420, 430, 459, 464, 468, 483, 487, 497, 498, 500, 506, 506, 513, 518, 519, 545, 562, 581, 609, 615, 617, 622, 625, 628, 637, 647, 649, 653, 663, 679, 686, 724], "ζ = 1": [81, 91, 100, 116, 116, 124, 125, 139, 170, 193, 199, 207, 224, 229, 235, 240, 240, 247, 263, 266, 272, 275, 275, 280, 285, 292, 297, 298, 303, 304, 315, 317, 331, 333, 346, 353, 387, 393, 398, 406, 423, 436, 451, 462, 464, 483, 486, 495, 495, 509, 514, 516, 517, 531, 537, 540, 554, 579, 607, 616, 616, 625, 625, 626, 636, 645, 651, 657, 663, 672, 688, 719]}}, "density_of_states": {"bin_width_cm-1": 40, "percent_of_modes": [0, 2, 3, 5, 7, 8, 7, 11, 6, 6, 4, 5, 9, 8, 3, 7, 8, 2, 0]}, "mean_frequency_cm-1": 392, "mean_frequency_by_element_cm-1": {"Ti": 224, "Ru": 244, "O": 467}, "debye_temperature_of_the_mean_frequency_K": 752, "widest_gap_cm-1": 16, "branch_groups": [{"branches": 57, "range_cm-1": [0, 562], "kinetic_energy_percent": {"O": 59, "Ru": 36}}, {"branches": 14, "range_cm-1": [578, 691], "kinetic_energy_percent": {"O": 96}}, {"branches": 1, "range_cm-1": [705, 729], "kinetic_energy_percent": {"O": 98}}], "zero_point_energy_meV_per_atom": 72.9, "vibrational_free_energy_meV_per_atom": {"50 K": 73, "100 K": 72, "200 K": 65, "298 K": 52, "600 K": -23, "1000 K": -178}, "vibrational_entropy_J_per_K_mol_atoms": {"50 K": 0.6, "100 K": 3.0, "200 K": 9.7, "298 K": 16.1, "600 K": 30.8, "1000 K": 42.9}, "isochoric_heat_capacity_J_per_K_mol_atoms": {"50 K": 1.6, "100 K": 5.9, "200 K": 13.8, "298 K": 18.3, "600 K": 22.9, "1000 K": 24.2}, "isochoric_specific_heat_at_298_K_J_per_g_K": 0.435, "mean_on_site_force_constant_N_per_m": {"Ti": 168, "Ru": 441, "O": 228}, "rms_displacement_along_one_axis_at_298_K_Å": null, "rms_displacement_along_one_axis_at_0_K_Å": null, "rms_displacement_by_axis_at_298_K_Å": null}, "ground_state": {"method": "r²SCAN", "program": "dft", "energy_above_hull_meV_per_atom": 22, "magnetic_order": "ferrimagnetic"}, "notes_on_the_results": {"notes": ["For the interpolation, each force constant is shared among its pair's periodic images, with weights that fall as the seventh power of their distance, and the shares are then adjusted to meet Born and Huang's conditions of rotational invariance and zero stress. That leaves the modes at the superlattice's own wavevectors as they were calculated.", "The mode of 23 cm⁻¹ at q = (1/2, 1/2, 0) is within the calculation's noise of zero, and so might be imaginary.", "The zone's boundary is listed only where a wave doubles the cell. The softest mode there has 69% of its kinetic energy on Ru and 29% on O. O moves furthest.", "A mode at Γ or on the zone's boundary is too soft, beside the calculation's noise, to be sure of its frequency or that it's real, so the displacements are unsettled and may be far off, and the sums at 50 to 200 K are less sure than the rest.", "It's calculated as a metal, without LO–TO splitting, so if the real crystal has a gap, the top of each band of modes may be too low.", "The dispersion's lines are in the reciprocal axes of the conventional cell, and run from Γ up to the wave that doubles the primitive cell. A point with * is interpolated, which is least sure for the lowest branches, and can make a real mode imaginary, or an imaginary one real.", "The remaining notes are on the crystal's structure and ground state.", "The ground state leaves out spin–orbit coupling, which is strong on Ru, and can change or remove the moments, and with them the order and any gap."]}, "run_times": {"this_property": ["r²SCAN single point, 106 runs (spin-polarised): from 41 s (24 atoms, 384 k-points) to 9.4 min (48 atoms, 192 k-points) on 16 vCPUs, summing to 9.5 h.", "r²SCAN single point, 21 runs (48 atoms, 420 k-points, spin-polarised): 6.8 to 18 min each on 32 vCPUs, summing to 3.0 h.", "phonopy, phonon spectrum and thermal properties from given force constants (24 atoms): 2 s on 4 vCPUs (AMD EPYC).", "phonopy, phonon spectrum and thermal properties from given force constants (24 atoms): 6 s on 1 vCPU (Intel Xeon).", "phonopy, phonon density of states from given force constants (24 atoms): 2 s on 1 vCPU (Intel Xeon).", "phonopy, phonon dispersion from given force constants (24 atoms): 1 s on 1 vCPU (Intel Xeon).", "Together these used 248 vCPU-hours."]}}